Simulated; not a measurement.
{"series": "Core levels after a step on bare Ir(111): TiCl₄ loses one Cl after another, the first as it arrives from the gas", "what_changes": "the number of ligands already lost", "about": "These values are gathered from the members' own records, and the series may have further members that aren't given here. A pair of members is compared in the methods that have both. The methods disagree on it if two put it in opposite orders, each by more than any stated margin, and it's otherwise too close to tell if one is within that margin. Signs are counted likewise. A percentage is null where the mean size is within the margin. Agreement between methods doesn't show that they're right.", "quantities": [{"quantity": "Ti 2p3/2 binding energy from the Fermi level, in eV", "methods_and_checks": ["Plane-wave PAW DFT in VASP 6.6.1, as the difference of total energies with and without a core hole, corrected on a surface for the hole's periodic images. Each functional takes the same structure, which r²SCAN+rVV10 in our DFT code relaxed, mostly from a learned potential's proposal. Each element's binding energies are tied to one measured line, so the functionals' agreement on their size shows little, and it's their changes between members that test them. The runs have a frozen core, and on our test molecules r²SCAN's 2p shifts of Al, Si, P and S were on average 6 to 7% larger than all-electron PySCF's, by up to 0.6 eV, and some metals' were off by as large a share or more. A small shift whose initial- and final-state parts nearly cancel can be off by a larger one. A member with unlike atoms of an element gives the sort that its note names. Unless the quantity names an element, that atom can be of another element from one member to the next, as the one that binds comes first. Outside metals each face has its own zero, its vacuum level, so a change of binding energy between faces includes that of their potentials, and spectra wouldn't show it as it stands. Members can differ in their site and coverage, and their own records have the known errors."], "members": [{"member": "0", "note": "2p3/2 of Ti in Cl3Ti, bonded to 3 Cl, and to 3 Ir of the surface; its own record has a doubt; its sort is unchecked against measurements. The runs have no spin, and for such a Ti cases with and without spin compare poorly.", "RPBE": 455.09, "PBEsol": 455.06}, {"member": "1", "note": "2p3/2 of Ti in Cl2Ti, bonded to 2 Cl, and to 4 Ir of the surface; its own record has a doubt; its sort is unchecked against measurements. The runs have no spin, and for such a Ti cases with and without spin compare poorly.", "RPBE": 454.68, "PBEsol": 454.66}]}, {"quantity": "Cl 2p3/2 binding energy from the Fermi level, in eV", "methods_and_checks": ["Plane-wave PAW DFT in VASP 6.6.1, as the difference of total energies with and without a core hole, corrected on a surface for the hole's periodic images. Each functional takes the same structure, which r²SCAN+rVV10 in our DFT code relaxed, mostly from a learned potential's proposal. Each element's binding energies are tied to one measured line, so the functionals' agreement on their size shows little, and it's their changes between members that test them. The runs have a frozen core, and on our test molecules r²SCAN's 2p shifts of Al, Si, P and S were on average 6 to 7% larger than all-electron PySCF's, by up to 0.6 eV, and some metals' were off by as large a share or more. A small shift whose initial- and final-state parts nearly cancel can be off by a larger one. A member with unlike atoms of an element gives the sort that its note names. Unless the quantity names an element, that atom can be of another element from one member to the next, as the one that binds comes first. Outside metals each face has its own zero, its vacuum level, so a change of binding energy between faces includes that of their potentials, and spectra wouldn't show it as it stands. Members can differ in their site and coverage, and their own records have the known errors."], "members": [{"member": "0", "note": "2p3/2 of Cl, bonded to 3 Ir of the surface; its sort is unchecked against measurements", "r²SCAN": 198.73, "RPBE": 198.82, "PBEsol": 198.88}, {"member": "1", "note": "2p3/2 of Cl, bonded to 3 Ir of the surface; its sort is unchecked against measurements", "r²SCAN": 198.7, "RPBE": 198.79, "PBEsol": 198.84}], "agreement": {"margin": 0.1, "all methods": {"on_each_member's_sign": {"agree": 2, "disagree": 0}, "on_each_pair's_order": {"agree": 0, "disagree": 0, "too_close_to_tell": 1}}, "RPBE against r²SCAN": {"on_each_member's_sign": {"agree": 2, "disagree": 0}, "on_each_pair's_order": {"agree": 0, "disagree": 0, "too_close_to_tell": 1}, "mean_difference": 0.09, "mean_absolute_difference_as_percent_of_the_mean_size": 0.0, "mean_absolute_difference_in_changes_between_members_as_percent_of_their_mean_size": null}, "PBEsol against r²SCAN": {"on_each_member's_sign": {"agree": 2, "disagree": 0}, "on_each_pair's_order": {"agree": 0, "disagree": 0, "too_close_to_tell": 1}, "mean_difference": 0.145, "mean_absolute_difference_as_percent_of_the_mean_size": 0.1, "mean_absolute_difference_in_changes_between_members_as_percent_of_their_mean_size": null}}}, {"quantity": "shift from the substrate's own line, of a surface atom that the species has changed, in eV", "methods_and_checks": ["Plane-wave PAW DFT in VASP 6.6.1, as the difference of total energies with and without a core hole, corrected on a surface for the hole's periodic images. Each functional takes the same structure, which r²SCAN+rVV10 in our DFT code relaxed, mostly from a learned potential's proposal. Each element's binding energies are tied to one measured line, so the functionals' agreement on their size shows little, and it's their changes between members that test them. The runs have a frozen core, and on our test molecules r²SCAN's 2p shifts of Al, Si, P and S were on average 6 to 7% larger than all-electron PySCF's, by up to 0.6 eV, and some metals' were off by as large a share or more. A small shift whose initial- and final-state parts nearly cancel can be off by a larger one. A member with unlike atoms of an element gives the sort that its note names. Unless the quantity names an element, that atom can be of another element from one member to the next, as the one that binds comes first. Outside metals each face has its own zero, its vacuum level, so a change of binding energy between faces includes that of their potentials, and spectra wouldn't show it as it stands. Members can differ in their site and coverage, and their own records have the known errors."], "members": [{"member": "0", "note": "4f7/2 of surface Ir bonded to 9 Ir, and to Ti of the species; its sort is unchecked against measurements", "r²SCAN": -0.25, "RPBE": -0.26, "PBEsol": -0.27}, {"member": "1", "note": "4f7/2 of surface Ir bonded to 9 Ir, and to Ti of the species; its sort is unchecked against measurements", "r²SCAN": -0.32, "RPBE": -0.32, "PBEsol": -0.32}], "agreement": {"margin": 0.1, "all methods": {"on_each_member's_sign": {"agree": 2, "disagree": 0}, "on_each_pair's_order": {"agree": 0, "disagree": 0, "too_close_to_tell": 1}}, "RPBE against r²SCAN": {"on_each_member's_sign": {"agree": 2, "disagree": 0}, "on_each_pair's_order": {"agree": 0, "disagree": 0, "too_close_to_tell": 1}, "mean_difference": -0.005, "mean_absolute_difference_as_percent_of_the_mean_size": 1.8, "mean_absolute_difference_in_changes_between_members_as_percent_of_their_mean_size": null}, "PBEsol against r²SCAN": {"on_each_member's_sign": {"agree": 2, "disagree": 0}, "on_each_pair's_order": {"agree": 0, "disagree": 0, "too_close_to_tell": 1}, "mean_difference": -0.01, "mean_absolute_difference_as_percent_of_the_mean_size": 3.5, "mean_absolute_difference_in_changes_between_members_as_percent_of_their_mean_size": null}}}]}